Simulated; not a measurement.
{"formula": "Sc6AuP2Se3", "space_group": "C2/m", "property": "electric field gradients and quadrupole couplings", "method": {"name": "r²SCAN", "program": "dft", "known_error": "These runs use's own PAW data, which differ from the ground state's."}, "notes": ["The gradients are for atoms at rest. Vzz is the tensor's principal value of largest size. A coupling is the size of eQVzz/h, for the isotope's tabulated quadrupole moment Q (Stone, IAEA, INDC(NDS)-0833, 2021). A site's number counts its element's sites in the structure's order.", "Spin–orbit coupling is left out, which can move the gradients at and beside Au. In our tests it moved some heavy elements' by next to nothing, and Bi's in Bi₂Se₃ by over half."], "caution": "Some of these results are doubtful; see the notes after them.", "structure": {"cell": {"a": 16.786, "b": 3.795, "c": 7.787, "beta": 103.37}, "sites": [["Sc", "4i", 0.1689, 0, 0.1021], ["Sc", "4i", 0.1732, 0, 0.572], ["Sc", "4i", 0.4938, 0, 0.7445], ["Au", "2a", 0, 0, 0], ["P", "4i", 0.3326, 0, 0.6639], ["Se", "2c", 0, 0, 0.5], ["Se", "4i", 0.3339, 0, 0.1672]], "relaxed_in": "r²SCAN", "starting_structure": "a calculated one from the Alexandria database"}, "values": {"sites": {"Sc1": {"Vzz_1e21_V_per_m2": -1.07, "asymmetry": 0.1, "isotope": "45Sc", "quadrupole_coupling_size_MHz": 5.68, "highest_NQR_line_MHz": 1.22}, "Sc2": {"Vzz_1e21_V_per_m2": 0.27, "asymmetry": 0.54, "isotope": "45Sc", "quadrupole_coupling_size_MHz": 1.43, "highest_NQR_line_MHz": 0.297}, "Sc3": {"Vzz_1e21_V_per_m2": -0.29, "asymmetry": 0.94, "isotope": "45Sc", "quadrupole_coupling_size_MHz": 1.56, "highest_NQR_line_MHz": 0.303}, "Au": {"Vzz_1e21_V_per_m2": 13.5, "asymmetry": 0.84, "Vzz_axis": "along b", "isotope": "197Au", "quadrupole_coupling_size_MHz": 179, "highest_NQR_line_MHz": 99.5}, "P": {"Vzz_1e21_V_per_m2": 0.29, "asymmetry": 0.68}, "Se1": {"Vzz_1e21_V_per_m2": 2.44, "asymmetry": 0.19}, "Se2": {"Vzz_1e21_V_per_m2": 1.43, "asymmetry": 0.17}}}, "ground_state": {"method": "r²SCAN", "program": "dft", "energy_above_hull_meV_per_atom": 61, "magnetic_order": "none"}, "notes_on_the_results": {"notes": ["By Löwdin's projections in the DFT code, Au's d orbitals hold 9.58 electrons, and dxy + dx²−y² − (dxz + dyz)/2 − dz² is 0.00, with z along the axis of Vzz. These counts move charge from anions to cations, so they compare only between sites with like neighbours, and to about 0.03 electron. A positive imbalance makes Vzz more positive, but uneven p orbitals, which aren't counted, often outweigh it.", "The gradient at Au is less sure than the known error says. Those of linear gold(I) were 11 to 38% too small, and those of square-planar gold(III) up to 1.9 mm/s off, most of all where the measured one is near zero.", "At Sc1, Sc2, Sc3, P, Se1 and Se2, a coarser mesh of k-points may change the gradient by up to a quarter, or by 0.04 × 10²¹ V/m² where it is small.", "Where the asymmetry is near 1, Vzz's sign and axis say little."]}, "run_times": {"this_property": ["r²SCAN single point with electric field gradients (12 atoms, 864 k-points): 2.0 min on 4 vCPUs (Intel Xeon).", "r²SCAN single point with electric field gradients on a coarser k-mesh as a check (12 atoms, 392 k-points): 43 s on 4 vCPUs (Intel Xeon).", "r²SCAN single point (12 atoms, 392 k-points): 24 s on 16 vCPUs (AMD EPYC).", "Together these used 17 vCPU-minutes."]}}